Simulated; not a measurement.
{"formula": "MnPt6In", "space_group": "Fm-3m", "property": "magnetocrystalline anisotropy and orbital moments", "method": {"name": "r²SCAN with spin–orbit coupling, in the projected form, by second variation, summed by tetrahedra", "program": "dft", "known_error": "On 20 ferromagnetic metals in our tests, given their measured structures and orders, it had the measured easy direction for 16 and the anisotropy constant within a factor of two for 10, but another order can reverse its sign. r²SCAN has no unique form for spins that can tilt. On 60 random magnets with small cells, in the DFT code but with smearing, older PAW data and coarser k-meshes, the spin–orbit part in its multicollinear form, which we trust less, differed from the projected form's by a median of 21%, and had the other sign for 6. In the projected form, second variation came within 10% of self-consistent runs for 56 of the 58 of those that had both."}, "notes": ["With so heavy an element, second variation can be a third off a self-consistent result.", "The anisotropy is for 0 K, and includes the dipolar energy. We haven't tested the orbital moments against measurements.", "The remaining notes are on the crystal's structure and ground state.", "r²SCAN can give a metal moments that are too large, or that the real one lacks, and can choose the wrong order."], "caution": "The crystal's structure or ground state is in some doubt; see the notes after the results.", "values": {"anisotropy_constant_MJ_per_m3": 1.02, "anisotropy_energy_meV_per_magnetic_atom": 0.8, "easy_axis": "c", "direction_is_clear_of_the_k_point_error": true, "orbital_moments_μB": {"spins along c": {"Mn": 0.033, "Pt": -0.013}, "spins along a": {"Mn": 0.034, "Pt": -0.014}}}, "structure": {"cell": {"a": 7.937}, "sites": [["Mn", "4a", 0, 0, 0], ["Pt", "24d", 0, 0.25, 0.25], ["In", "4b", 0.5, 0.5, 0.5]], "relaxed_in": "r²SCAN", "starting_structure": "a calculated one, made by putting other elements into a structure from the Materials Project or the Crystallography Open Database and relaxing it with the learned potential PET-OMat"}, "ground_state": {"method": "r²SCAN", "program": "dft", "energy_above_hull_meV_per_atom": 22, "magnetic_order": "antiferromagnetic"}, "notes_on_the_results": {"notes": ["In the calculated order, spins are opposed in 2/3 of the Mn–Mn pairs at 5.61 Å and in none at 7.94 Å. The real crystal's pattern can be another.", "Spin–orbit coupling is added to the collinear state by second variation. In r²SCAN the spin moments within atomic spheres are Mn ±4.20 μB.", "The easy axis is c. Spins at right angles to it, along a, cost 0.80 meV per magnetic atom more, so K = 1.02 MJ/m³, to within about 0.05 from the k-points and how they are summed. The order has less symmetry than the crystal, and this is for the domain whose spins are reversed by the shortest step along [011] and kept by that along [110].", "In meV per magnetic atom, the energy along a less that along c is made of +0.80 from spin–orbit coupling in second variation with smearing, +0.03 from removing the smearing and −0.03 from the dipolar fields between the atoms (without a sample's shape). Half the change in each element's spin–orbit energy is Mn −0.01, Pt +0.61, In −0.01. That splits what two elements cause together equally between them, and would add up to the first part if second order were exact.", "Orbital moments are means over a site's atoms, projected on orthogonalised (Löwdin) atomic orbitals, in second variation, and positive where parallel to the atom's spin.", "The dipolar part is summed over the spin density of the run without spin–orbit coupling. It leaves out each atom's field on itself, taking an atom to be all the points that lie nearest to it.", "In its projected form, r²SCAN sees the spin density only along the direction that is being tested, so a tilt of the spins away from that direction has no exchange field.", "The finest k-mesh has 6,615 points. The directions' energies are summed on it by tetrahedra, which have no smearing but converge more slowly with the k-mesh. The density, the spin and orbital moments and the elements' shares have a Gaussian smearing of 0.1 eV. The PAW data and the cutoff, of 627 eV, are the defaults of the DFT code.", "The remaining notes are on the crystal's structure and ground state.", "Another structure of this formula, one from Alexandria in space group P4/mmm, lies 17 meV per atom below the crystal."]}, "run_times": {"this_property": ["r²SCAN single point (16 atoms, 245 k-points, spin-polarised): 60 s on 8 vCPUs (Intel Xeon).", "NumPy and SciPy, dipolar sum over the spin density: 13 s on 8 vCPUs (Intel Xeon).", "r²SCAN single point with force-theorem magnetic anisotropy, continued from the converged state, 2 runs (16 atoms, 245 k-points, spin-polarised): 13 min (1,960-point k-mesh for the non-self-consistent bands) and 24 min (6,615-point k-mesh for the non-self-consistent bands) on 8 vCPUs (Intel Xeon).", "Together these used 5.1 vCPU-hours."]}}